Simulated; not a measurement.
{"subject": "Diffusion of one Al adatom on bare tetragonal W₂N(001), of the β-Mo₂N type", "series": ["Adatoms on bare tetragonal W₂N(001), of the β-Mo₂N type, in which the adatom changes", "Al adatoms on bare faces of compounds and semiconductors, in which the substrate changes"], "substrate": "The cell has W₆₄N₃₂ and one adatom, in 12.10 × 12.10 Å at 90°, and is 21.8 Å high. The slab was cut from the bulk crystal, with 4 atomic layers. The lowest 2 are held at the bulk's places. The best arrangements from annealing with the learned potential PET-MAD-S were at most 0.01 eV lower in DFT. Its lattice constants are r²SCAN+rVV10's. This ordered crystal is a model of the cubic phase, whose N atoms are disordered. So a structure in which the slab's atoms have moved far can count some of that gain as binding. The clean slab was relaxed in each semilocal method, also from one random shake, which found nothing lower by over 0.02 eV.", "method": {"rev-vdW-DF2": "Plane-wave PAW in the DFT code, with a cutoff of 510 eV (the middle of a smooth one), 3 × 3 k-points centred on Γ, Gaussian smearing of 0.15 eV extrapolated to zero, and a dipole correction. Sites and saddles were run without spin, unless a test of each found a lower magnetic state. Each site and saddle is converged to 0.03 eV/Å on DFT's own forces, and each saddle's DFT curvature along its path is negative or nearly zero, unless a doubt says otherwise. Forces had an SCF tolerance of 1e-6 eV an atom, which is looser than the default. Each energy had the default, and the program's search for lower electronic states. In a magnetic slab that search keeps the order of the slab's moments.", "r²SCAN+rVV10": "Converged in the same way in the same cell, with a cutoff of 510 eV. Its points began at rev-vdW-DF2's, and it had no search of its own for other sites or paths.", "RPBE": "Converged in the same way in the same cell, with a cutoff of 510 eV. Its points began at rev-vdW-DF2's, and it had no search of its own for other sites or paths.", "search": "The learned potential PET-MAD-S v1.6.0 and then PET-OMAD-S v1.0.0, corrected to this case's 20 rev-vdW-DF2 points, proposed the structures. From 9 unlike places it found 2 sites and traced 1 path between sites. Exchange with the surface's atoms isn't covered. Every energy here is DFT's, but which sites a saddle joins, and the stability of each point in other directions, rest on that corrected potential.", "left_out": "The energies have no zero-point or thermal part, and no spin–orbit coupling. The cell is neutral, and the surface has no defects but those named."}, "known_errors": ["Against 87 measured barriers on flat faces, mostly of metals, r²SCAN+rVV10's median error is 26% (0.08 eV), more often too high than too low, which misses our mark of 20%. Between cases that share an adatom or a substrate and differ by over 0.1 eV, it has the right order in 169 of 186 pairs, with a mean error of 47% of the mean difference. The measurements have errors too, and those of different laboratories sometimes differ severalfold. Only 9 of them aren't on metals (Ge(001), Si(001), TiO2(110), graphene), and there the median error is 31% (0.09 eV), or 26% in PBEsol.", "Against 26 measured adsorption energies of metal atoms, nearly all on metals, r²SCAN+rVV10's median error is 26% (0.53 eV; always guessing the measured median gives 15%), and it binds too strongly in 21. That misses our mark of 10%.", "A harder search from other starts, begun on another potential, was made for 19 random cases of this sort (4 slower ones, on the less symmetric faces above all, had not ended, and may do worse). It changed 1 of 18 barriers by over 0.03 eV (+0.12 eV), and 3 more had a value in only one of the searches. Rearranged structures are only met by chance, and it met one over 0.1 eV below the usual search's lowest in 4 of those cases. In one its lowest site was 0.1 eV (3%) lower.", "Thicker or wider slabs of this sort weren't tried with an adatom."], "meanings": "An adsorption energy is from the clean slab and the free atom, and is negative where the atom binds. A barrier for hopping is the highest saddle on the lowest route that was found from the adatom's lowest site to a copy of it, less that site's energy. A structure counts as rearranged, and not as a site, if an atom of the slab has left its place, or if the adatom lies over 2 Å below where it would touch the slab from above (by covalent radii).", "doubts": ["Some of these results are doubtful; see the notes after them."], "energies_eV": {"barrier for hopping, in the easiest direction": {"rev-vdW-DF2": 0.96, "r²SCAN+rVV10": 1.094, "RPBE": 0.944}, "adsorption energy": {"rev-vdW-DF2": -4.098, "r²SCAN+rVV10": -4.506, "RPBE": -3.631}}, "agreement_between_methods": ["The barrier for hopping spans 0.150 eV among these 3 methods, or 15% of their mean size.", "The adsorption energy spans 0.875 eV among these 3 methods, or 21% of their mean size.", "They agree on the sign of each energy that more than one of them gives."], "rates_per_second": {"about": "At 25, 100, 250 and 400 °C, for crossing one copy of that saddle from the site that its barrier counts from, by transition-state theory with no tunnelling or recrossing. Every method takes rev-vdW-DF2's prefactors, which treat the adatom alone, on a held slab, as a quantum harmonic oscillator. The prefactors haven't been checked against measurements, and an error of 0.1 eV in a barrier changes a rate 49-fold at 25 °C and 5.6-fold at 400 °C.", "hopping, in the easiest direction": {"prefactor": "7.3e12, 7.2e12, 7.1e12, 7.0e12 (from vibrations of 6.2, 7.5 and 7.5 THz at the site, and 6.3 and 7.9 THz across the saddle)", "rev-vdW-DF2": "4.3e-4, 7.8e-1, 4.0e3, 4.6e5", "r²SCAN+rVV10": "2.4e-6, 1.2e-2, 2.0e2, 4.5e4", "RPBE": "8.1e-4, 1.3e0, 5.7e3, 6.0e5", "fastest_over_slowest": "3.4e2, 1.1e2, 28, 13"}}, "routes_in_rev-vdW-DF2": {"barrier for hopping, in the easiest direction": "Routes of this height span the whole plane. On the corrected potential one of them has 2 moves, of 3.0 and 3.0 Å, and advances by (3.0, -3.0) Å."}, "sites_and_saddles_in_rev-vdW-DF2": {"lowest site": {"nearest_neighbours_A": "2 W at 2.67, 2 W at 2.72", "height_over_the_clean_slab's_outermost_atom_A": 1.4, "most_displaced_atom_of_the_slab": "N, by 0.09 Å", "adatom's_Bader_charge_e": 0.71, "adatom's_Hirshfeld_moment_muB": 0.0, "change_in_the_work_function_eV": 0.1, "atoms_around_the_adatom_A": "Al 0.00 0.00 0.00; W 1.49 -1.49 -1.63; W -1.50 1.49 -1.63; W 1.49 1.49 -1.71; W -1.49 -1.49 -1.71; W 0.00 0.00 -3.42; N 3.09 -0.01 -1.48; N -3.09 0.01 -1.48; N 0.01 -3.09 -1.48; N -0.01 3.09 -1.48"}, "saddle of the hop": {"energy_over_the_lowest_site_eV": 0.96, "nearest_neighbours_A": "1 N at 2.49, 1 W at 2.62, 1 W at 2.63", "height_over_the_clean_slab's_outermost_atom_A": 1.82, "most_displaced_atom_of_the_slab": "W, by 0.13 Å", "adatom's_Bader_charge_e": 0.65, "adatom's_Hirshfeld_moment_muB": 0.0, "change_in_the_work_function_eV": -0.03, "adatom's_rough_share_of_the_motion_along_the_path": 0.98, "atoms_around_the_adatom_A": "Al 0.00 0.00 0.00; N -0.07 1.57 -1.93; W 1.48 0.03 -2.16; W -1.66 -0.05 -2.03; N 3.00 -1.50 -1.85; W 1.45 -2.99 -2.08; N -3.14 -1.52 -1.80; W -1.56 -3.00 -2.16; W 1.50 3.10 -2.08; W -1.56 3.05 -2.17; W -0.08 -1.49 -3.83"}, "other site 1": {"energy_over_the_lowest_site_eV": 0.493, "nearest_neighbours_A": "1 N at 1.98, 2 W at 2.86, 2 W at 2.88", "height_over_the_clean_slab's_outermost_atom_A": 1.58, "most_displaced_atom_of_the_slab": "N, by 0.40 Å", "adatom's_Bader_charge_e": 0.63, "adatom's_Hirshfeld_moment_muB": 0.0, "change_in_the_work_function_eV": 0.02, "atoms_around_the_adatom_A": "Al 0.00 0.00 0.00; N 0.00 0.00 -1.98; W 1.58 1.58 -1.79; W -1.58 -1.58 -1.79; W 1.51 -1.51 -1.93; W -1.51 1.51 -1.93; W 0.00 0.00 -3.99"}}, "clean_surface": {"work_function_eV": {"rev-vdW-DF2": 4.22, "r²SCAN+rVV10": 3.87, "RPBE": 3.7}, "top_layer's_d_band_centre_from_the_Fermi_level_eV": {"rev-vdW-DF2": {"W": -0.22}}, "largest_Hirshfeld_moment_of_an_atom_muB": {"rev-vdW-DF2": 0.0, "r²SCAN+rVV10": 0.42, "RPBE": 0.0}}, "free_atom": {"moment_muB": {"rev-vdW-DF2": 1.0, "r²SCAN+rVV10": 1.0, "RPBE": 1.0}}, "notes_on_the_results": {"doubts": ["The clean slab is magnetic in r²SCAN+rVV10 (up to 0.42 μB on an atom), but not in rev-vdW-DF2 and RPBE. That magnetism may be an error of the functional, which its values then carry."]}, "run_times": ["r²SCAN+rVV10 relaxation of a clean slab (96 atoms): 4,241 s on 16 vCPUs (AMD EPYC).", "rev-vdW-DF2 relaxation of a clean slab, 2 runs (96 atoms): 83 to 609 s each on 16 vCPUs (AMD EPYC).", "search for sites and paths on the learned potential PET-MAD-S v1.6.0 (97 atoms): 152 s on 8 vCPUs (AMD EPYC).", "rev-vdW-DF2 single points that steer the search in the DFT code, 2 runs (97 atoms): 404 to 535 s each on 16 vCPUs (AMD EPYC 9755, Intel Xeon).", "search for sites and paths on the learned potential PET-OMAD-S v1.0.0, corrected to the DFT points so far, 2 runs (97 atoms): 130 to 259 s each on 8 vCPUs (AMD EPYC, Intel Xeon).", "rev-vdW-DF2 points that settle a minimum, and its search for lower states, in the DFT code, 2 runs (97 atoms): 499 to 1,206 s each on 16 vCPUs (AMD EPYC, Intel Xeon).", "rev-vdW-DF2 points that settle a saddle, and its search for lower states, in the DFT code (97 atoms): 761 s on 16 vCPUs (Intel Xeon).", "rev-vdW-DF2 single point of a clean slab, with the search for lower states, in the DFT code (96 atoms): 494 s on 16 vCPUs (AMD EPYC).", "rev-vdW-DF2 states of a free atom in the DFT code (1 atoms): 164 s on 8 vCPUs (AMD EPYC).", "rev-vdW-DF2 single points for the adatom's vibrations in the DFT code, 2 runs (97 atoms): 274 to 370 s each on 16 vCPUs (AMD EPYC).", "r²SCAN+rVV10 single point of a clean slab, with the search for lower states, in the DFT code (96 atoms): 2,862 s on 16 vCPUs (AMD EPYC).", "r²SCAN+rVV10 states of a free atom in the DFT code (1 atoms): 249 s on 8 vCPUs (AMD EPYC).", "r²SCAN+rVV10 points that settle a minimum, and its search for lower states, in the DFT code (97 atoms): 2,013 s on 32 vCPUs (AMD EPYC).", "r²SCAN+rVV10 points that settle a saddle, and its search for lower states, in the DFT code (97 atoms): 2,417 s on 32 vCPUs (AMD EPYC).", "RPBE relaxation of a clean slab, 2 runs (96 atoms): 103 to 472 s each on 16 vCPUs (AMD EPYC).", "RPBE single point of a clean slab, with the search for lower states, in the DFT code (96 atoms): 574 s on 16 vCPUs (AMD EPYC).", "RPBE states of a free atom in the DFT code (1 atoms): 42 s on 8 vCPUs (AMD EPYC).", "RPBE points that settle a minimum, and its search for lower states, in the DFT code (97 atoms): 1,476 s on 16 vCPUs (AMD EPYC 9755).", "RPBE points that settle a saddle, and its search for lower states, in the DFT code (97 atoms): 1,491 s on 16 vCPUs (AMD EPYC)."]}